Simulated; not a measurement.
{"formula": "C15H10F2N2O5", "space_group": "Pc", "property": "orbital make-up of the electronic states", "method": {"name": "r²SCAN+rVV10, with Löwdin's projections of the states", "program": "our DFT code", "known_error": "In our tests on 61 crystals, our DFT code and VASP agreed within 0.05 eV on a centre and 1 point on a share nine times in ten, but another choice of orbitals often changes a share by 10 to 60% of itself, and typically moves a centre by 0.1 eV, or by 0.3 for an early metal's d and 0.7 for a metal's p."}, "notes": ["Our DFT code projects the states on free atoms' orbitals, made orthogonal by Löwdin's method, and our own script averages over energy, so counts and shares are approximate.", "A shell's centre is the mean energy of the middle 80% of its filled states, over all its element's atoms, and its marks are the means around their 10% and 90% points. Its count includes its share of the bonds, so a formally empty shell has one too.", "What a shell has below the lowest energy that is counted, as in the 2s bands of N, O and F, is left out, so its count can be short.", "Energies are from the valence-band top, and states are counted down to −12 eV. A shell may have gaps between its marks, so its centre is a mean and needn't be a level. Weight in a distant band can pull a mark far out, and the centre too.", "The shares of the highest filled and the lowest empty state are means over any states that are degenerate with them. Those within 0.3 eV can differ, since a flatter band nearby can outweigh that state.", "The rest of the states lies in shells that aren't named, such as most elements' outer s, or in no orbital, as between the atoms.", "The remaining notes are on the crystal's structure and ground state.", "In a crystal of molecules, the gap in r²SCAN+rVV10 was typically 35 to 45% narrower than by G₀W₀ in our tests."], "values": {"filled_shells": {"C 2p": {"electrons_per_atom": 2.6, "centre_eV": -5.01, "lower_mark_eV": -9.5, "upper_mark_eV": -1.0}, "H 1s": {"electrons_per_atom": 0.7, "centre_eV": -5.58, "lower_mark_eV": -9.7, "upper_mark_eV": -2.9}, "O 2p": {"electrons_per_atom": 4.4, "centre_eV": -3.46, "lower_mark_eV": -7.9, "upper_mark_eV": -1.0}, "N 2p": {"electrons_per_atom": 2.8, "centre_eV": -6.7, "lower_mark_eV": -9.9, "upper_mark_eV": -1.2}, "F 2p": {"electrons_per_atom": 5.2, "centre_eV": -6.06, "lower_mark_eV": -9.3, "upper_mark_eV": -3.0}}, "shares_within_0.3_eV_of_the_valence_band_top_percent": {"C 2p": 65, "N 2p": 19, "O 2p": 10, "F 2p": 4, "the rest": 1}, "shares_within_0.3_eV_of_the_conduction_band_bottom_percent": {"O 2p": 40, "C 2p": 31, "N 2p": 25, "F 2p": 1, "the rest": 3}, "shares_of_the_highest_filled_state_percent": {"C 2p": 65, "N 2p": 20, "O 2p": 8, "F 2p": 5, "the rest": 1}, "shares_of_the_lowest_empty_state_percent": {"O 2p": 38, "C 2p": 35, "N 2p": 22, "F 2p": 1, "the rest": 3}}, "structure": {"cell": {"a": 4.892, "b": 14.072, "c": 9.394, "beta": 96.05}, "sites": [["C", "2a", 0, 0.0153, 0], ["C", "2a", 0.0314, 0.284, 0.5801], ["C", "2a", 0.0557, 0.1856, 0.979], ["C", "2a", 0.122, 0.0929, 0.9404], ["C", "2a", 0.3484, 0.2199, 0.4375], ["C", "2a", 0.6041, 0.4308, 0.8049], ["C", "2a", 0.6797, 0.4766, 0.2762], ["C", "2a", 0.7176, 0.3553, 0.7376], ["C", "2a", 0.7642, 0.2947, 0.1214], ["C", "2a", 0.7455, 0.1208, 0.1351], ["C", "2a", 0.812, 0.029, 0.0979], ["C", "2a", 0.8698, 0.4593, 0.1786], ["C", "2a", 0.8669, 0.2, 0.078], ["C", "2a", 0.9156, 0.37, 0.6426], ["C", "2a", 0.9882, 0.4635, 0.6149], ["H", "2a", 0.0567, 0.0556, 0.4704], ["H", "2a", 0.1446, 0.3558, 0.1201], ["H", "2a", 0.1988, 0.1845, 0.3609], ["H", "2a", 0.422, 0.1714, 0.5234], ["H", "2a", 0.4555, 0.418, 0.8804], ["H", "2a", 0.5174, 0.2465, 0.383], ["H", "2a", 0.5908, 0.4178, 0.3292], ["H", "2a", 0.5947, 0.1326, 0.2096], ["H", "2a", 0.6584, 0.2828, 0.7577], ["H", "2a", 0.7195, 0.0314, 0.6457], ["O", "2a", 0.2272, 0.3028, 0.495], ["O", "2a", 0.3437, 0.0094, 0.3019], ["O", "2a", 0.4596, 0.1386, 0.7995], ["O", "2a", 0.5216, 0.3024, 0.1435], ["O", "2a", 0.9554, 0.2039, 0.6039], ["N", "2a", 0.321, 0.0735, 0.84], ["N", "2a", 0.9468, 0.3671, 0.1403], ["F", "2a", 0.1585, 0.2603, 0.9171], ["F", "2a", 0.1737, 0.484, 0.5242]], "relaxed_in": "r²SCAN+rVV10", "starting_structure": "a measured one from the Crystallography Open Database"}, "ground_state": {"method": "r²SCAN+rVV10", "program": "our DFT code", "energy_above_hull_meV_per_atom": 368, "magnetic_order": "none"}, "notes_on_the_results": {"notes": ["The remaining notes are on the crystal's structure and ground state.", "Its volume ends 7% smaller and its cell's c ends 7% shorter than in the measured structure from which it began. The calculation leaves out thermal and zero-point expansion."]}, "run_times": {"this_property": ["Our DFT code, r²SCAN+rVV10 single point with density of states (68 atoms, 45 k-points, 288-point k-mesh for the density of states): 9.3 min on 16 vCPUs (Intel Xeon)."]}}